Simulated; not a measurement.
{"subject": "A step of wet etching: the Si–B bond of SiH₂(OH)–BH₃⁻, attacked in water by NH₂O⁻, with 3 further water molecules", "context": "The cluster is a free molecule that stands for one site of boron-doped silicon, with no lattice to hold it. The etchant is met in alkalis with hydroxylamine. Clusters and etchants are crossed systematically, so this needn't be a workable etch, and one step's rate isn't a film's etch rate.", "cluster_smiles": "O[SiH2:1][BH3-:2]", "etchant_smiles": "[O-:3]N", "numbered_atoms": "1 is the centre, 2 leaves it, and 3 or an atom like it attacks. Protons on N, O, S and halogens are free to move, so the names are of the starting forms.", "total_charge": -2, "method": {"search": "A learned potential (OrbMol-v2), with a correction for the solvent that we fitted to DFT, searched at random for the complexes, intermediates and saddles, with protons passing directly or by way of the other molecules. It kept only paths on which the named etchant breaks the named bond, though a water may bind the centre too, and which leave the cluster's other bonds whole. So an attack by another of the molecules, on another bond or on a capping group may be faster. Most of that search ran on a quicker network that we taught to copy the potential, which then refined the lowest. All structures are closed shells, so no path by way of radicals, or of the solid's own electrons and holes, was searched.", "structures_and_vibrations": "B3LYP-D4 in PySCF, in a C-PCM continuum of water with SMD's radii (but at least 2 Å for metals), then converged the lowest candidates, followed each saddle downhill to both its ends by relaxations in short steps, and gave the vibrations, by differences of its forces. Its basis is def2-SVP on H to F, and def2-TZVP on heavier atoms without the main groups' f functions, with diffuse functions on N, chalcogens and halogens. Every structure, vibration and energy here is from DFT or beyond. ", "energies": "Final energies are single points by PySCF, in the def2-TZVPD basis with density fitting, in SMD's continuum of water at 25 °C, with SMD18's radii for Br and I and at least 2 Å for each metal. Elements past Kr have def2's scalar-relativistic core potentials, and there is no other relativity, no spin–orbit coupling and no counterpoise correction. The second continuum is C-PCM, with 1.2 times the van der Waals radii (1.32 Å for H, and at least 2.4 Å for metals) and no surface tensions. The values in a vacuum are on the same structures. There most ions with two or more negative charges don't bind their last electrons, which only the basis holds in. CCSD(T) is a composite estimate of its basis limit in a vacuum, with ωB97M-V's solvation energy added: Hartree–Fock in quadruple zeta, MP2's correlation extrapolated from triple and quadruple zeta (both by PySCF), and Psi4's DLPNO-CCSD(T) less its local MP2 in triple zeta, with its normal cut-offs, but for a tight one on pairs and looser ones on triples. The bases are jun-cc-pV(n+d)Z for H, B to F and Al to Cl, cc-pwCVnZ for the d block, and aug-cc-pwCVnZ less its highest diffuse shell for the heavier p block, with core potentials from Cu on. The d block's outer cores and the heavier p block's d shells are correlated, and other cores are frozen. On 14 small reactions of ours, the local approximation was 0.014 eV (0.6% of their mean size) from canonical CCSD(T) on average, and at most 0.04 eV (3%), and bound every complex a little too weakly.", "charges_and_bond_orders": "Charges, Wiberg's bond orders (both in intrinsic atomic orbitals) and frontier levels are ωB97M-V's in SMD. Atoms are numbered by their lines in that point's own structure, and angles are in degrees.", "free_energies": "A free energy adds to each method's energy the zero-point and thermal terms of a rigid rotor and harmonic oscillator, with Grimme's free-rotor entropy for soft modes, at 1 mol/L. Each state is the lowest arrangement that was found for it, with no symmetry number or entropy of conformers, so values are for one bond. Changes of conformer and of hydrogen bonds, the moves of protons away from an intermediate's centre or within the reactants' and products' complexes, and a metal's uptake of water are all taken to be fast.", "barriers_and_rates": "The barrier is the largest rise in free energy along the path, from the separate reactants, their complex, or any intermediate that is reached before that rise's top. B3LYP-D4, with estimated thermal terms, judges which minima off the path are so reached. But where such a minimum seemed deep enough to raise the barrier, and its way in lay within about 30 kJ/mol of that top, ωB97M-V at 25 °C settles it for all methods. Every method's barrier is along the path that is lowest by ωB97M-V, which needn't be its own lowest. Rates are Eyring's, with no tunnelling or recrossing. The continuum is that of pure water at 25 °C at every temperature, which is a rough stand-in for a hot or concentrated bath, and its own entropy is counted in the energy. Bringing molecules together costs a gas's entropy here, so a barrier from the separate reactants probably grows too fast with temperature, by roughly 15 kJ/mol in 100 K, and these rates give no reliable activation energy."}, "known_errors": "These calculations missed their check against measurements, in every method. On 31 measured rates of molecules in water, ωB97M-V's barriers are 13 kJ/mol (17%) off on average, which is over a hundredfold in rate. It orders 49 of 53 clearly different pairs of molecules' rates rightly, but its differences are about as far off as the measured ones are large. Against 19 etch rates of Si, Ge and their compounds, each taken as one site's barrier, it's 27 kJ/mol (30%) off, and orders only 16 of 21 clear pairs rightly, so it doesn't predict selectivities. Its 22 activation energies are 30 kJ/mol (51%) too low on average. No molecule tested an oxidation, fluoride's attack on Si, or any bond of Si or Ge but Si–O, and nothing tested HfO₂, ZrO₂, a low-k film or any III–V compound but AlN. In our own tests, three new searches in place of the one, with an earlier and less thorough way of following them up, moved 102 barriers by 4 kJ/mol (6%) on average, 13 of them by over 10, and by at most 26. Converging and vibrating the structures again in a triple-zeta basis on every atom moved 21 smaller cases' barriers by 1.2 kJ/mol (1.4%) on average, and by at most 4. The forces leave out the grid's response. Adding it, on a finer grid, moved 34 structures' free energies by 0.3 kJ/mol on average (0.4% of a typical barrier), and by at most 3.", "separate_reactants": {"about": "The zero of every level is the cluster alone at 1 mol/L, and the etchant together with its waters at 1 mol/L, each in the continuum. The etchant's waters are arranged as in a further search, for forms with fewer hydrogen bonds, whose softer vibrations lower the free energy. ", "cluster": {"centre": "Si2", "centre's_charge": 0.96, "centre's_neighbours": [{"atoms": "Si2–B1", "group": "BH₃, which leaves", "length_ang": 1.992, "bond_order": 1.02, "charge": -0.78}, {"atoms": "Si2–O3", "group": "OH", "length_ang": 1.71, "bond_order": 0.7, "charge": -0.94, "hydrogen_bonds_accepted": 0, "angle_from_the_leaving_atom": 115}, {"atoms": "Si2–H7", "group": "H", "length_ang": 1.504, "bond_order": 0.9, "charge": -0.21, "angle_from_the_leaving_atom": 117}, {"atoms": "Si2–H8", "group": "H", "length_ang": 1.509, "bond_order": 0.88, "charge": -0.23, "angle_from_the_leaving_atom": 115}], "highest_filled_eV": -8.628, "lowest_empty_eV": 1.025}, "etchant_with_its_waters": {"molecules": "H₂NO⁻ + 3 H₂O", "highest_filled_eV": -8.154, "imaginary_modes_counted_as_real_per_cm": ["20i"]}}, "mechanism": "direct: no adduct of the new group was found to lie on the path", "lowest_path_found": [{"point": "the reactants' complex", "molecules": "BSiH₅O²⁻ + H₃NO + 3 H₂O", "free_energy_at_25_C_kJ_per_mol": {"ωB97M-V": 21.7, "PBE0-D3(BJ)": 17.5, "r²SCAN-D4": 13.1, "LC-ωPBE-D3(BJ)": 24.6, "CCSD(T)": 24.1, "ωB97M-V in C-PCM": 18.7}, "energy_without_thermal_terms_by_ωB97M-V_kJ_per_mol": -46.4, "centre": "Si2", "centre's_charge": 0.94, "centre's_neighbours": [{"atoms": "Si2–B3", "group": "BH₃, which leaves", "length_ang": 2.006, "bond_order": 1.01, "charge": -0.8}, {"atoms": "Si2–O1", "group": "O", "length_ang": 1.652, "bond_order": 0.82, "charge": -1.02, "hydrogen_bonds_accepted": 3, "angle_from_the_leaving_atom": 117}, {"atoms": "Si2–H10", "group": "H", "length_ang": 1.525, "bond_order": 0.86, "charge": -0.25, "angle_from_the_leaving_atom": 112}, {"atoms": "Si2–H11", "group": "H", "length_ang": 1.524, "bond_order": 0.86, "charge": -0.25, "angle_from_the_leaving_atom": 112}], "imaginary_modes_counted_as_real_per_cm": ["10i"]}, {"point": "saddle 1", "what": "Between the two ends of its descents, H9 moves from O4 to B3.", "unstable_mode_per_cm": "1196i", "that_mode_mostly_changes": ["O4–H9", "B3–H9"], "free_energy_at_25_C_kJ_per_mol": {"ωB97M-V": 135.7, "PBE0-D3(BJ)": 123.0, "r²SCAN-D4": 106.4, "LC-ωPBE-D3(BJ)": 135.8, "CCSD(T)": 137.5, "ωB97M-V in C-PCM": 141.7}, "energy_without_thermal_terms_by_ωB97M-V_kJ_per_mol": 67.0, "centre": "Si2", "centre's_charge": 1.11, "centre's_neighbours": [{"atoms": "Si2–B3", "group": "BH₄, which leaves", "length_ang": 2.098, "bond_order": 0.61, "charge": -0.66}, {"atoms": "Si2–O1", "group": "O", "length_ang": 1.609, "bond_order": 0.94, "charge": -1.1, "hydrogen_bonds_accepted": 2, "angle_from_the_leaving_atom": 116}, {"atoms": "Si2–H10", "group": "H", "length_ang": 1.503, "bond_order": 0.84, "charge": -0.25, "angle_from_the_leaving_atom": 115}, {"atoms": "Si2–H11", "group": "H", "length_ang": 1.502, "bond_order": 0.83, "charge": -0.23, "angle_from_the_leaving_atom": 96}], "other_changing_bonds": [{"atoms": "B3–H9", "length_ang": 1.462, "bond_order": 0.43}, {"atoms": "O4–H9", "length_ang": 1.436, "bond_order": 0.24}]}, {"point": "intermediate 1", "what": "an intermediate with the bond whole", "molecules": "BSiH₆O⁻ + H₂NO⁻ + 3 H₂O", "free_energy_at_25_C_kJ_per_mol": {"ωB97M-V": 74.9, "PBE0-D3(BJ)": 79.6, "r²SCAN-D4": 64.9, "LC-ωPBE-D3(BJ)": 85.2, "CCSD(T)": 74.9, "ωB97M-V in C-PCM": 83.0}, "energy_without_thermal_terms_by_ωB97M-V_kJ_per_mol": 5.5, "centre": "Si2", "centre's_charge": 1.23, "centre's_neighbours": [{"atoms": "Si2–B3", "group": "BH₄, which leaves", "length_ang": 2.466, "bond_order": 0.24, "charge": -0.34}, {"atoms": "Si2–O1", "group": "O", "length_ang": 1.581, "bond_order": 1.05, "charge": -1.09, "hydrogen_bonds_accepted": 2, "angle_from_the_leaving_atom": 127}, {"atoms": "Si2–H10", "group": "H", "length_ang": 1.48, "bond_order": 0.86, "charge": -0.2, "angle_from_the_leaving_atom": 91}, {"atoms": "Si2–H11", "group": "H", "length_ang": 1.48, "bond_order": 0.86, "charge": -0.2, "angle_from_the_leaving_atom": 91}]}, {"point": "saddle 2", "what": "Between the two ends of its descents, Si2–O4 forms and Si2–B3 breaks.", "unstable_mode_per_cm": "72i", "that_mode_mostly_changes": ["Si2–O4"], "free_energy_at_25_C_kJ_per_mol": {"ωB97M-V": 80.2, "PBE0-D3(BJ)": 86.0, "r²SCAN-D4": 71.1, "LC-ωPBE-D3(BJ)": 89.9, "CCSD(T)": 81.2, "ωB97M-V in C-PCM": 88.5}, "energy_without_thermal_terms_by_ωB97M-V_kJ_per_mol": 11.1, "centre": "Si2", "centre's_charge": 1.23, "centre's_neighbours": [{"atoms": "Si2–B3", "group": "BH₄, which leaves", "length_ang": 2.512, "bond_order": 0.22, "charge": -0.34}, {"atoms": "Si2–O1", "group": "O", "length_ang": 1.581, "bond_order": 1.06, "charge": -1.11, "hydrogen_bonds_accepted": 2, "angle_from_the_leaving_atom": 125}, {"atoms": "Si2–O4", "group": "O(N)", "length_ang": 3.158, "bond_order": 0.05, "charge": -0.7, "hydrogen_bonds_accepted": 2, "angle_from_the_leaving_atom": 145}, {"atoms": "Si2–H10", "group": "H", "length_ang": 1.477, "bond_order": 0.86, "charge": -0.2, "angle_from_the_leaving_atom": 90}, {"atoms": "Si2–H11", "group": "H", "length_ang": 1.477, "bond_order": 0.85, "charge": -0.21, "angle_from_the_leaving_atom": 89}], "other_imaginary_modes_counted_as_real_per_cm": ["33i"]}, {"point": "the products' complex", "molecules": "SiH₄NO₂⁻ + BH₄⁻ + 3 H₂O", "free_energy_at_25_C_kJ_per_mol": {"ωB97M-V": -85.8, "PBE0-D3(BJ)": -70.8, "r²SCAN-D4": -84.8, "LC-ωPBE-D3(BJ)": -70.9, "CCSD(T)": -83.7, "ωB97M-V in C-PCM": -85.2}, "energy_without_thermal_terms_by_ωB97M-V_kJ_per_mol": -156.1, "centre": "Si2", "centre's_charge": 1.33, "centre's_neighbours": [{"atoms": "Si2–B3", "group": "BH₄, which leaves", "length_ang": 5.959, "bond_order": 0, "charge": -0.59}, {"atoms": "Si2–O1", "group": "O", "length_ang": 1.59, "bond_order": 0.99, "charge": -1.1, "hydrogen_bonds_accepted": 2}, {"atoms": "Si2–O4", "group": "O(N)", "length_ang": 1.698, "bond_order": 0.64, "charge": -0.67, "hydrogen_bonds_accepted": 0}, {"atoms": "Si2–H10", "group": "H", "length_ang": 1.493, "bond_order": 0.84, "charge": -0.25}, {"atoms": "Si2–H11", "group": "H", "length_ang": 1.491, "bond_order": 0.85, "charge": -0.23}]}], "barrier": {"at_25_C_kJ_per_mol": {"ωB97M-V": 135.7, "PBE0-D3(BJ)": 123.0, "r²SCAN-D4": 106.4, "LC-ωPBE-D3(BJ)": 135.8, "CCSD(T)": 137.5, "ωB97M-V in C-PCM": 141.7}, "range_over_the_methods_kJ_per_mol": 35.3, "that_range_as_percent_of_ωB97M-V's_barrier": 26, "by_ωB97M-V_it_runs": "from the separate reactants to saddle 1", "its_parts_by_ωB97M-V_kJ_per_mol": {"energy_in_a_vacuum": 332.7, "the_continuum": -265.7, "zero_point_energy": 9.2, "thermal_enthalpy": -7.4, "minus_T_times_entropy": 66.9}, "the_same_rise_by_the_structures'_B3LYP-D4_kJ_per_mol": 125.3}, "rates": [{"celsius": 25, "barrier_by_ωB97M-V_kJ_per_mol": 135.7, "log10_of_the_rate_per_second_with_1_mol_per_L_of_etchant": {"ωB97M-V": -11.0, "PBE0-D3(BJ)": -8.8, "r²SCAN-D4": -5.9, "LC-ωPBE-D3(BJ)": -11.0, "CCSD(T)": -11.3, "ωB97M-V in C-PCM": -12.0}, "log10_of_the_dilute_rate_constant_from_the_separate_reactants_by_ωB97M-V_L_per_mol_s": -11.0}, {"celsius": 80, "barrier_by_ωB97M-V_kJ_per_mol": 147.4, "log10_of_the_rate_per_second_with_1_mol_per_L_of_etchant": {"ωB97M-V": -8.9, "PBE0-D3(BJ)": -7.1, "r²SCAN-D4": -4.6, "LC-ωPBE-D3(BJ)": -8.9, "CCSD(T)": -9.2, "ωB97M-V in C-PCM": -9.8}}], "net_reaction": {"about": "That bond's reaction with the neutral reagent, between separate molecules in the continuum with no explicit water, each at 1 mol/L but for water, which is pure. Against eight measured equilibria, ωB97M-V's net reactions are 28 kJ/mol (109%) too favourable for the four in which HF replaces a borate's OH, and 6 (47%) off on average for the rest.", "smiles": "NO + [BH3-][SiH2]O >> NO[SiH2]O + [BH4-]", "free_energy_at_25_C_kJ_per_mol": {"ωB97M-V": -90.3, "PBE0-D3(BJ)": -75.2, "r²SCAN-D4": -88.9, "LC-ωPBE-D3(BJ)": -80.6, "CCSD(T)": -89.8, "ωB97M-V in C-PCM": -86.7}, "energy_without_thermal_terms_by_ωB97M-V_kJ_per_mol": -90.7}, "other_saddles_or_held_points": {"about": "These are the structures' own B3LYP-D4 energies, with no thermal terms, above the reactants' complex. None is on the paths above.", "list": [{"between": ["the reactants' complex", "an adduct"], "is_a_saddle": true, "energy_kJ_per_mol": 104.8, "changing_bonds_ang": ["Si–O 1.91", "O–H 2.31"]}]}, "starts_in_the_search": 8396, "doubts": ["With a charge of -2, the continuum's errors are likely to be much larger than usual."], "series": ["SiH₂(OH) bound to a dopant, in which what changes is the group that leaves", "SiH₂(OH)–BH₃⁻ with each etchant"], "structures_ang": {"the separate cluster": ["B 1.036 -0.661 -0.185", "Si -0.645 0.398 -0.329", "O -1.423 0.702 1.164", "H 1.518 -0.784 -1.320", "H 0.787 -1.776 0.290", "H 1.832 -0.053 0.545", "H -1.763 -0.203 -1.136", "H -0.500 1.759 -0.964", "H -0.841 0.617 1.934"], "the reactants' complex": ["O -0.314 0.176 0.405", "Si -0.774 1.297 1.529", "B 0.485 2.824 1.852", "O -0.964 -2.270 0.715", "N -0.589 -2.950 -0.483", "O 0.958 -1.580 -2.396", "O -1.248 0.360 -2.061", "O 2.069 0.247 -0.567", "H -0.694 -1.285 0.578", "H -2.167 1.773 1.136", "H -1.107 0.536 2.807", "H 1.576 2.405 2.272", "H -0.020 3.581 2.699", "H 0.666 3.456 0.797", "H -0.081 -3.787 -0.182", "H -1.458 -3.295 -0.904", "H 0.416 -2.069 -1.718", "H 1.456 -0.925 -1.856", "H -0.612 -0.252 -2.476", "H -0.947 0.344 -1.101", "H 2.213 1.144 -0.902", "H 1.137 0.269 -0.143"], "saddle 1": ["O -1.610 -0.354 0.823", "Si -0.255 -0.802 1.566", "B 0.956 -2.179 0.547", "O 1.507 0.433 -0.416", "N 1.323 0.189 -1.814", "O -1.375 -0.421 -1.858", "O 0.403 2.809 0.003", "O -2.224 2.152 0.793", "H 1.019 -0.754 0.229", "H 0.470 0.364 2.175", "H -0.537 -1.675 2.755", "H 1.740 -2.491 1.439", "H -0.042 -2.894 0.538", "H 1.470 -2.221 -0.559", "H 1.601 1.049 -2.298", "H 2.023 -0.508 -2.095", "H -1.506 -0.418 -0.869", "H -0.400 -0.223 -1.955", "H -0.528 2.637 0.266", "H 0.800 1.895 -0.128", "H -2.832 2.261 0.047", "H -2.005 1.153 0.813"], "intermediate 1": ["O -1.047 -0.757 -0.071", "Si -0.187 -1.292 1.142", "B -0.787 -3.099 2.709", "O 0.589 2.905 -1.059", "N 0.484 2.494 -2.431", "O 0.311 -0.272 -2.401", "O -1.613 1.926 0.008", "O 2.144 1.078 -0.111", "H -1.206 -2.444 1.662", "H 1.073 -1.981 0.781", "H -0.007 -0.349 2.270", "H 0.316 -2.700 3.042", "H -1.663 -2.833 3.513", "H -0.781 -4.236 2.271", "H -0.331 2.974 -2.831", "H 1.286 2.895 -2.933", "H -0.189 -0.457 -1.566", "H 0.363 0.730 -2.456", "H -1.448 0.951 0.000", "H -0.769 2.318 -0.387", "H 1.940 0.329 -0.691", "H 1.525 1.821 -0.461"], "saddle 2": ["O 0.522 -1.150 1.558", "Si -0.688 -0.436 0.833", "B -3.114 -0.990 1.179", "O 1.365 1.316 -0.806", "N 1.795 0.348 -1.766", "O 2.426 0.894 1.525", "O 2.283 -1.989 -0.379", "O -0.657 2.568 -1.728", "H -1.899 -1.271 1.548", "H -0.958 0.968 1.208", "H -0.863 -0.708 -0.608", "H -3.613 -0.689 2.251", "H -3.106 -0.076 0.372", "H -3.474 -2.055 0.706", "H 2.479 0.801 -2.382", "H 0.992 0.148 -2.376", "H 1.853 0.132 1.764", "H 2.070 1.095 0.593", "H 1.669 -1.791 0.372", "H 2.193 -1.162 -0.942", "H 0.149 2.051 -1.339", "H -1.423 1.995 -1.582"], "the products' complex": ["O -1.612 0.481 0.549", "Si -1.891 -0.307 1.902", "B 1.146 1.422 -2.925", "O -0.598 -0.285 3.002", "N 0.597 -0.927 2.520", "O 0.664 1.894 0.419", "O -0.853 -0.904 -1.564", "O 0.706 -2.497 0.124", "H 0.964 1.783 -0.503", "H -2.209 -1.747 1.669", "H -2.944 0.293 2.769", "H 1.020 0.217 -3.196", "H 0.047 1.899 -2.615", "H 1.598 2.016 -3.913", "H 1.276 -0.169 2.391", "H 0.937 -1.472 3.317", "H 0.190 -1.976 -0.534", "H -0.187 1.375 0.472", "H -1.162 -0.350 -0.783", "H -0.263 -0.321 -2.080", "H 0.633 -1.966 0.956", "H 1.940 1.538 -1.978"]}, "run_times": ["search by a learned potential (OrbMol-v2) plus a model of solvation, 2 runs (13 to 22 atoms): 217 to 1,593 s each on 16 vCPUs (AMD EPYC).", "convergence of saddles, with the descents to their ends, by B3LYP-D4 in C-PCM water, in PySCF, 3 runs (22 atoms): 407 to 752 s each on 8 vCPUs (AMD EPYC).", "relaxation of the lowest candidates by B3LYP-D4 in C-PCM water, in PySCF, 3 runs (22 atoms): 200 to 331 s each on 8 vCPUs (AMD EPYC, Intel Xeon).", "vibrations by B3LYP-D4 in C-PCM water, in PySCF, 5 runs (22 atoms): 308 to 417 s each on 16 vCPUs (AMD EPYC, Intel Xeon).", "search by a learned potential (OrbMol-v2) plus a model of solvation, 4 runs (5 to 9 atoms): 15 to 237 s each on 4 vCPUs (AMD EPYC, Intel Xeon).", "relaxation of the lowest candidates by B3LYP-D4 in C-PCM water, in PySCF, 5 runs (5 to 13 atoms): 14 to 147 s each on 4 vCPUs (AMD EPYC, Intel Xeon).", "vibrations by B3LYP-D4 in C-PCM water, in PySCF, 5 runs (5 to 13 atoms): 11 to 181 s each on 4 vCPUs (AMD EPYC, Intel Xeon).", "def2-TZVPD single points in PySCF, in four functionals in SMD water, and in ωB97M-V also in C-PCM and a vacuum, 10 runs (5 to 22 atoms): 23 to 457 s each on 4 vCPUs (AMD EPYC, Intel Xeon)."]}